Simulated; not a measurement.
{"material": "amorphous Si₆₀B₄₀ oxide", "family": "silicate glasses and oxynitrides", "design": {"base": "Si", "second": "B", "second_percent": 40, "third": null, "third_percent": 0, "fourth": null, "fourth_percent": 0, "nitrogen": 0}, "nominal_atomic_percent": {"B": 14.29, "O": 64.29, "Si": 21.43}, "method": "The learned potential PET-MAD-S 1.6 cooled 6 melts of about 98 atoms (starting temperature 4300 to 4500 K) at 120 K/ps, with its pressure corrected to DFT's, to 45% of their starting temperature, and then to 300 K in a few ps. r²SCAN+rVV10 then relaxed each glass's atoms and volume at 0 K. Springs kept the hot anions from pairing. So fast a quench leaves more disorder than a real glass has, and the composition may really crystallise or unmix. VASP then calculated the cells in r²SCAN+rVV10 at one k-point, without spin. A cell counts as relaxed if no force is over 0.15 eV/Å. A learned potential proposes how the ions follow a strain or a field, and directions in which it slides are pinned. That can leave one cell's modulus a fifth too high. The moduli are Voigt's averages, an upper bound. Neighbours are counted within 1.32 times the cation's usual distance to its three nearest anions, and their means are over the cations. The mean bond length averages each kind of bond's median. The formation energy is from the elements' crystals and molecules, whose runs had their own cutoff and k-meshes, with no correction. The electrons' responses are plain r²SCAN's. The spectrum is of independent electrons on a finer mesh, with the empty bands raised by HSE06's shift. Tauc's line is fitted where α is 30,000 to 200,000 per cm, and no gap is given where it ends well below the cells' lowest transitions. The index is at 633 nm, from ε∞ in a finite field, with that spectrum's dispersion.", "check_against_measurements": {"summary": "Against measurements on dense films and bulk glasses of oxides and oxynitrides, this method's mean error, and its root-mean-square error in a change, were: density 1% low and 5% (45 cases); Young's modulus 18% low and 21% (29 cases); index 1% high and 3% (34 cases); dielectric constant κ 3% low and 37% (76 cases); Tauc gap 13% low and 23% (31 cases, and 1 with no value). Over amorphous materials of all sorts, they were 1% high and 2% for 50 bond lengths, and 1% high and 13% for 53 coordination numbers. No formation energy or thermal conductivity was compared.", "properties": {"density": {"bar": "met", "least_change_taken_as_resolved": "12%"}, "Young's modulus": {"bar": "missed, with an error in a change of 21% (23% among films), against a bar of 11% and 64% for predicting no change", "least_change_taken_as_resolved": "26%"}, "refractive index": {"bar": "missed, with an error in a change of 4.1% among films, against a bar of 3.5% and 19% for predicting no change", "least_change_taken_as_resolved": "7%"}, "dielectric constant κ": {"bar": "missed, with an error in a change of 37% (45% among films), against a bar of 15% and 90% for predicting no change", "least_change_taken_as_resolved": "57%"}, "Tauc gap": {"bar": "missed, with an error in a change of 23%, against a bar of 9% and 39% for predicting no change", "least_change_taken_as_resolved": "26%"}, "mean bond length": {"bar": "missed, with an error in a change of 2.7% among films, against a bar of 2% and 22% for predicting no change", "least_change_taken_as_resolved": "4%"}, "mean coordination number": {"bar": "missed, with an error in a change of 13% (15% among films), against a bar of 10% and 69% for predicting no change", "least_change_taken_as_resolved": "17%"}}}, "density_g_per_cm3": {"mean": 2.104, "standard_error": 0.027, "cells": 6}, "youngs_modulus_gpa": {"mean": 44.176, "standard_error": 0.678, "cells": 5}, "refractive_index": {"mean": 1.466, "standard_error": 0.007, "cells": 4}, "static_dielectric_constant": {"mean": 3.634, "standard_error": 0.064, "cells": 4}, "tauc_gap_ev": {"mean": 8.311, "standard_error": 0.086, "cells": 4}, "mean_coordination": {"mean": 3.595, "standard_error": 0.005, "cells": 6}, "mean_bond_length_angstrom": {"mean": 1.536, "standard_error": 0.001, "cells": 6}, "formation_energy_ev_per_atom": {"mean": -2.801, "standard_error": 0.005, "cells": 6}, "reuss_lower_bound_on_youngs_modulus_gpa": 36.295, "neighbours": {"B": {"O": {"number": 2.988, "median_distance_angstrom": 1.368}}, "O": {"B": {"number": 0.664, "median_distance_angstrom": 1.368}, "Si": {"number": 1.333, "median_distance_angstrom": 1.62}}, "Si": {"O": {"number": 4.0, "median_distance_angstrom": 1.62}}}, "spectrum": {"note": "Near and below the gap it includes the defect states that so fast a quench leaves.", "photon_energy_ev": [7.3, 7.8, 8.3, 8.8, 9.3, 9.8, 10.3, 10.8, 11.3], "epsilon_2": [0.0, 0.005, 0.03, 0.134, 0.48, 1.021, 1.445, 1.574, 1.727]}, "notes_on_the_results": {"remarks": ["Cell 6 gave no elastic constants. They came out unstable, which this method's noise can cause.", "HSE06's highest filled and lowest empty levels at Γ, which may be a defect's, lie 7.49, 7.41, 7.40, 7.38 eV apart in the cells. It puts the six levels on each side of the gap 1.17 eV further apart, on average, than r²SCAN does.", "Tauc's line is fitted to the cells' mean r²SCAN spectrum of independent electrons, raised by that much, where α is 30,000 to 200,000 cm⁻¹. α first reaches 10,000 cm⁻¹ at 8.40 eV and 100,000 cm⁻¹ at 9.25 eV.", "The cells' own indices are 1.457, 1.479, 1.452, 1.477, and those cells' mean density is 2.116 g/cm³."]}, "run_times": ["melt and quench on the learned potential PET-MAD-S 1.6 (with VASP's single points, to correct its pressure), 4 runs (98 atoms): 6,847 to 7,522 s each on 4 vCPUs (AMD EPYC).", "r²SCAN+rVV10 relaxation in VASP, 6 runs (98 atoms): 209 to 613 s each on 16 vCPUs (AMD EPYC, Intel Xeon).", "r²SCAN response to a field in VASP, 4 runs (98 atoms): 693 to 1,427 s each on 16 vCPUs (AMD EPYC, Intel Xeon).", "r²SCAN response to a field in VASP (again, by damped steps, as the Born charges had missed their sum rule), 3 runs (98 atoms): 842 to 2,381 s each on 16 vCPUs (AMD EPYC, Intel Xeon).", "r²SCAN+rVV10 force constants in VASP, 4 runs (98 atoms): 321 to 613 s each on 16 vCPUs (AMD EPYC, Intel Xeon).", "r²SCAN+rVV10 elastic constants in VASP, 5 runs (98 atoms): 634 to 818 s each on 16 vCPUs (AMD EPYC, Intel Xeon).", "HSE06 levels in VASP, 4 runs (98 atoms): 84 to 139 s each on 16 vCPUs (AMD EPYC, Intel Xeon).", "r²SCAN optical spectrum in VASP, 4 runs (98 atoms): 345 to 587 s each on 16 vCPUs (AMD EPYC, Intel Xeon).", "melt and quench on the learned potential PET-MAD-S 1.6, 2 runs (98 atoms): 8,345 to 8,552 s each on 4 vCPUs (AMD EPYC).", "r²SCAN+rVV10 elastic constants in VASP, with no result: 1,055 s on 16 vCPUs (AMD EPYC)."]}